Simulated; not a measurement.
{"formula": "Ca3SbN", "space_group": "Pm-3m", "property": "elastic stiffness", "method": {"name": "r²SCAN, from the stresses under strains of about 1% with the atoms relaxed, at 0 K", "program": "our DFT code", "known_error": "In our tests of r²SCAN on semiconductors and insulators without moments, the bulk modulus was typically 6% from the measured one (167 crystals), and the shear modulus 4%, mostly too high (57)."}, "notes": ["The constants are the independent ones, in Voigt's notation.", "The first three moduli are a polycrystal's, as Hill's means of Reuss's and Voigt's bounds, and they give the sound speeds and the Debye temperature. The hydrostatic bulk modulus is a single crystal's, in the limit of zero pressure. The minimum conductivity is Cahill's estimate of what vibrations alone would carry in the same solid fully disordered, at high temperature, and isn't the crystal's.", "An elastically stable crystal can still have unstable vibrations.", "The values leave out spin–orbit coupling.", "The remaining notes are on the crystal's structure and ground state.", "With spin–orbit coupling a gap in r²SCAN is usually too narrow, so it needn't be nearer the real one than the gap without."], "caution": "The crystal's structure or ground state is in some doubt; see the notes after the results.", "values": {"bulk_modulus_GPa": 62.7, "shear_modulus_GPa": 54.1, "young_modulus_GPa": 126, "poisson_ratio": 0.17, "elastically_stable": true, "elastic_constants_GPa": {"C11": 134, "C12": 26.9, "C44": 54.3}, "density_g_per_cm3": 3.73, "hydrostatic_bulk_modulus_GPa": 62.7, "bulk_modulus_bounds_GPa": [62.7, 62.7], "shear_modulus_bounds_GPa": [54.1, 54.1], "universal_anisotropy_index": 0.0, "bulk_over_shear_modulus": 1.16, "young_moduli_along_x_y_z_GPa": [125, 125, 125], "linear_compressibilities_along_x_y_z_per_TPa": [5.32, 5.32, 5.32], "longitudinal_sound_speed_km_per_s": 6.01, "transverse_sound_speed_km_per_s": 3.81, "mean_sound_speed_km_per_s": 4.19, "debye_temperature_K": 440, "minimum_lattice_thermal_conductivity_W_per_m_K": 0.94}, "structure": {"cell": {"a": 4.846}, "sites": [["Ca", "3c", 0, 0.5, 0.5], ["Sb", "1a", 0, 0, 0], ["N", "1b", 0.5, 0.5, 0.5]], "relaxed_in": "r²SCAN", "starting_structure": "a calculated one from the Materials Project"}, "ground_state": {"method": "r²SCAN", "program": "our DFT code", "energy_above_hull_meV_per_atom": 0, "magnetic_order": "none"}, "repeats": [{"of": "small strains", "report": ["VASP relaxed and strained the crystal again, in r²SCAN.", "Elastic constants in GPa (atoms relaxed under strains of about 1%): C₁₁ = 134, C₁₂ = 26.9, C₄₄ = 54.4.", "A polycrystal, by Hill's mean: bulk modulus 62.7 GPa, shear modulus 54.1 GPa, Young's modulus 126 GPa, Poisson's ratio 0.16."], "run_times": {"this_calculation": ["The learned potential PET-OMat, finite-difference Hessian to precondition DFT's relaxation, 3 runs (5 atoms): 1 to 12 s each on 4 vCPUs, summing to 14 s."]}}], "notes_on_the_results": {"notes": ["The remaining notes are on the crystal's structure and ground state.", "Learned potentials relaxed some other structures of this formula and put them higher, and DFT didn't calculate them, so one may still be lower.", "Without spin–orbit coupling, a narrow gap in r²SCAN of a compound of Sb, Te, Hg or Tl can be too wide as well as too narrow."]}, "run_times": {"this_property": ["Our DFT code, r²SCAN relaxation in a fixed cell for the elastic constants, 2 runs (5 atoms, 500 k-points, 1 step): 7 to 12 s each on 4 vCPUs."]}}